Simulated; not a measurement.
{"formula": "Bi5O7(NO3)", "space_group": "P2_1/c", "property": "point defect", "of": {"defect": "Sn on Bi's site", "site": ["Bi", "4e", 0.3018, 0.5613, 0.4132]}, "method": {"name": "HSE06 supercell at one k-point, with the atoms held where r²SCAN left them after a search in PBEsol, and corrected for its size", "program": "VASP 6.6.1, with our DFT code for the band gap and the permittivities, and pydefect 0.10.1 for the correction"}, "notes": ["Only the nearest neighbours are listed, so longer bonds may be left out.", "In such a compound of Bi, HSE06's gap may be too wide as well as too narrow, and the levels' depths err with it."], "caution": "Some of these results are doubtful; see the notes after them.", "structure": {"cell": {"a": 8.644, "b": 23.362, "c": 5.559, "beta": 108.34}, "sites": [["Bi", "4e", 0.0013, 0.2014, 0.1984], ["Bi", "4e", 0.3018, 0.5613, 0.4132], ["Bi", "4e", 0.3476, 0.6879, 0.905], ["Bi", "4e", 0.3478, 0.189, 0.8778], ["Bi", "4e", 0.3622, 0.0615, 0.4013], ["N", "4e", 0.0035, 0.0741, 0.6867], ["O", "4e", 0.0692, 0.6105, 0.9789], ["O", "4e", 0.0685, 0.5302, 0.7821], ["O", "4e", 0.145, 0.7453, 0.6602], ["O", "4e", 0.1496, 0.083, 0.8171], ["O", "4e", 0.1596, 0.234, 0.6006], ["O", "4e", 0.2525, 0.641, 0.529], ["O", "4e", 0.3986, 0.1455, 0.5705], ["O", "4e", 0.4579, 0.5291, 0.7729], ["O", "4e", 0.4805, 0.7427, 0.7164], ["O", "4e", 0.4877, 0.5968, 0.2937]], "relaxed_in": "r²SCAN", "starting_structure": "a measured one from the Crystallography Open Database"}, "values": {"host_band_gap_eV": 3.91, "stable_charges": [1, -1], "transition_levels": [{"charges": "+1/-1", "above_valence_band_eV": 2.02, "below_conduction_band_eV": 1.89}]}, "ground_state": {"method": "r²SCAN", "program": "our DFT code", "energy_above_hull_meV_per_atom": 0, "magnetic_order": "none"}, "notes_on_the_results": {"notes": ["Charges from +1 to −1 were calculated, in a supercell of 128 atoms whose images lie 8.7 Å apart. There, at one mean-value k-point, away from Γ, VASP relaxed eleven defect structures with PBEsol, and then, with r²SCAN, the best at each charge that the defect held. A relaxation stops, often at its first step in the second functional, once it is predicted to gain under 4 meV more in the first or 8 meV in the second, and that gain is counted. One that runs out of steps may have up to 50 meV left. The size correction (after Kumagai and Oba) uses a static permittivity of 18 to 24 by axis. Of two sites it is on the one that is lowest at a charge of −1, by 0.33 eV in PBEsol. Its other charges were started only there, and on another site its levels may differ. Of the five sites that Bi has, only three were calculated.", "VASP then ran HSE06 on four of the defect's structures and on the perfect cell, with the atoms held. Those are the states that were stable in r²SCAN or might become so, and the hybrid hasn't tested any other charge. The valence-band top is the perfect cell's highest level, moved by r²SCAN's step from its k-point to the true top, and the gap of 3.9 eV is HSE06's by our DFT code. These values leave out spin–orbit coupling, which narrows the ground state's gap by 0.06 eV.", "As the Fermi level rises through the gap, the defect's charge goes from +1 to −1. (+1/−1) lies 2.02 eV above the valence-band top and 1.89 eV below the conduction-band bottom. It takes more than one electron at once (negative U), and there the charge 0 lies 0.41 eV higher.", "Counting from the valence-band top, the study from r²SCAN's energies, in the same gap, has (+1/−1) at 1.91 eV.", "At a charge of −1, it has 3 O at 2.07 to 2.18 Å, where Bi had 3 O at 2.06 to 2.16 Å. At a charge of +1, it has 4 O at 1.92 to 2.02 Å, where Bi had 3 O at 2.06 to 2.16 Å, and lies 1.2 Å off the site.", "At a charge of 0, HSE06 leaves a force of 0.8 eV/Å, net of any in the perfect cell, on an atom of a localised state that misses being stable by 0.41 eV, so that state might gain up to some tenths of an eV by relaxing.", "It didn't settle on every site, so a lower one may have been missed.", "The remaining notes are on the crystal's structure and ground state.", "Without spin–orbit coupling, a wide gap in r²SCAN of an oxide of Bi is typically within about 10% of the measured edge of absorption."], "on_the_method": {"known_error": "Twenty donors' levels were 0.13 eV from measured ones on average, but the eight deeper than 0.1 eV were 0.3 off and the worst 1.2."}}, "run_times": {"this_property": ["Our DFT code, r²SCAN single point, 2 runs (64 atoms): 11 s (12 k-points) and 36 s (40 k-points) on 16 vCPUs (AMD EPYC).", "Our DFT code, HSE06 single point with band energies (64 atoms, 6 k-points, bands at 1 k-point): 5.1 min on 32 vCPUs (AMD EPYC).", "Our DFT code, r²SCAN single point with band energies (64 atoms, 20 k-points, bands at 4 k-points): 26 s on 16 vCPUs (AMD EPYC).", "Our DFT code, r²SCAN DFPT Γ-point phonons, permittivity and Born charges with their ground state (64 atoms, 12 k-points, further k-points of its own for the field's response): 8.8 min on 16 vCPUs (AMD EPYC).", "Our DFT code, r²SCAN DFPT Γ-point phonons with their ground state (64 atoms, 40 k-points): 58 min on 16 vCPUs (AMD EPYC).", "pydefect, finite-size charge corrections, 18 runs: 2 to 10 s each on 4 vCPUs, summing to 73 s.", "Its runs, timed or not, include those on the perfect crystal, and the semilocal search for the defect's structures."]}}